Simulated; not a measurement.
{"formula": "Ca4Nb2O9", "space_group": "P2_1/c", "property": "refractive index and optical absorption", "method": {"name": "r²SCAN by independent particles, moved to HSE06's gap, without excitons, local fields, phonons or spin–orbit coupling", "program": "dft", "known_error": "In our tests on 54 crystals with direct gaps over 1.2 eV, it missed the refractive index measured below the gap by 3% on average, while Abbe numbers were about a quarter too high, and absorption near the edge was often only half the measured."}, "notes": ["The onsets share the error of HSE06's gap. In our tests on 35 oxides of early transition metals to which it gave over 4 eV, HSE06's gap was always wider than the measured one, mostly an edge of absorption, by 1.0 eV on average.", "The remaining notes are on the crystal's structure and ground state.", "In a wide-gap oxide of Ti, V, Nb, Ta, Mo or W, the gap in r²SCAN is typically 0 to 15% below the measured edge of absorption, by our tests."], "structure": {"cell": {"a": 9.82, "b": 5.522, "c": 17.049, "beta": 123.98}, "sites": [["Ca", "2a", 0, 0, 0], ["Ca", "2d", 0.5, 0, 0.5], ["Ca", "4e", 0.0449, 0.0204, 0.3917], ["Ca", "4e", 0.2865, 0.5022, 0.7705], ["Ca", "4e", 0.3776, 0.0165, 0.0738], ["Nb", "4e", 0.1768, 0.5103, 0.3371], ["Nb", "4e", 0.3301, 0.5082, 0.1621], ["O", "4e", 0.0474, 0.7005, 0.7502], ["O", "4e", 0.1244, 0.616, 0.4246], ["O", "4e", 0.1714, 0.1699, 0.5515], ["O", "4e", 0.1995, 0.7019, 0.6291], ["O", "4e", 0.2232, 0.0926, 0.7342], ["O", "4e", 0.2636, 0.2096, 0.4026], ["O", "4e", 0.3798, 0.6778, 0.3989], ["O", "4e", 0.4435, 0.6183, 0.1066], ["O", "4e", 0.479, 0.2133, 0.2175]], "relaxed_in": "r²SCAN", "starting_structure": "a calculated one from the Materials Project"}, "values": {"refractive_index_at_long_wavelengths": 2.03, "electronic_permittivity": 4.12, "refractive_index_at_589_nm": 2.08, "refractive_index_at_589_nm_by_polarisation": {"nearly perpendicular to the ab plane": 2.05, "at 4° from a": 2.08, "along b": 2.1}, "birefringence_at_long_wavelengths": 0.045, "birefringence_at_589_nm": 0.049, "abbe_number": 30, "onset_of_direct_absorption_at_1_per_μm_eV": 5.05, "onset_above_band_gap_eV": 0.1, "onset_of_direct_absorption_at_10_per_μm_eV": 5.24, "direct_absorption_at_589_nm_per_μm": 0, "efficiency_of_an_ideal_solar_cell_0.5_μm_thick_by_direct_absorption_percent": 0.0}, "ground_state": {"method": "r²SCAN", "program": "dft", "energy_above_hull_meV_per_atom": 0, "magnetic_order": "none"}, "notes_on_the_results": {"notes": ["Every transition is moved up by 1.05 eV, which makes the least direct gap 4.99 eV, as in HSE06. The band gap in HSE06 is 4.95 eV, and without phonons nothing is absorbed between the two.", "The transition across r²SCAN's least direct gap, at Γ, is weak: its Kane energy 2|p|²/m is 0.16 eV, as a mean over polarisations. That is summed over the 2 transitions within about 0.03 eV of the lowest. The first transition at that point whose mean Kane energy is 1 eV or more lies 0.32 eV higher.", "The polarisations' onsets lie close together: their spread, from where one reaches 1 per μm to where all do, is 0.06 eV.", "Up to 12 eV, the mean ε₂, smoothed, has peaks of 6.4 at 6.4 eV and 5.7 at 9.8 eV."]}, "run_times": {"this_property": ["HSE06 single point with band energies (60 atoms, 8 k-points, bands at 4 k-points): 65 s on 32 vCPUs (Intel Xeon).", "r²SCAN single point with independent-particle optics, 2 runs (60 atoms, 24 k-points): 50 s (1 k-point for the optics, 219 empty bands) and 19 min (289 empty bands) on 16 vCPUs (AMD EPYC).", "Together these used 6.0 vCPU-hours."]}}